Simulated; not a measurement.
{"formula": "KLiAgPS4", "space_group": "I-4", "property": "refractive index and optical absorption", "method": {"name": "r²SCAN by independent particles, moved to HSE06's gap, without excitons, local fields, phonons or spin–orbit coupling", "program": "dft", "known_error": "In our tests on 54 crystals with direct gaps over 1.2 eV, it missed the refractive index measured below the gap by 3% on average, while Abbe numbers were about a quarter too high, and absorption near the edge was often only half the measured."}, "notes": ["The onsets share the error of HSE06's gap. In our tests on 80 compounds of Cu or Ag, HSE06 missed the measured gap by 0.35 eV on average, and was usually too narrow.", "Coordinates of k are in the reciprocal axes of the conventional cell.", "The remaining notes are on the crystal's structure and ground state.", "r²SCAN puts Cu's and Ag's filled d levels too high, so such a compound's gap is typically 0.6 to 1.1 eV too narrow, and can close."], "values": {"refractive_index_at_long_wavelengths": 2.15, "electronic_permittivity": 4.61, "refractive_index_at_589_nm": 2.23, "refractive_index_at_589_nm_by_polarisation": {"across c": 2.25, "along c": 2.18}, "birefringence_at_long_wavelengths": 0.072, "birefringence_at_589_nm": 0.079, "abbe_number": 19, "onset_of_direct_absorption_at_1_per_μm_eV": 3.83, "onset_above_band_gap_eV": 0.85, "onset_of_direct_absorption_at_10_per_μm_eV": 4.47, "direct_absorption_at_589_nm_per_μm": 0, "efficiency_of_an_ideal_solar_cell_0.5_μm_thick_by_direct_absorption_percent": 0.5}, "structure": {"cell": {"a": 6.55, "c": 8.207}, "sites": [["K", "2a", 0, 0, 0], ["Li", "2c", 0, 0.5, 0.25], ["Ag", "2d", 0, 0.5, 0.75], ["P", "2b", 0, 0, 0.5], ["S", "8g", 0.176, 0.1887, 0.3579]], "relaxed_in": "r²SCAN", "starting_structure": "a calculated one from the Open Quantum Materials Database"}, "ground_state": {"method": "r²SCAN", "program": "dft", "energy_above_hull_meV_per_atom": 0, "magnetic_order": "none"}, "notes_on_the_results": {"notes": ["Every transition is moved up by 0.75 eV, which makes the least direct gap 2.98 eV, as in HSE06. That is also its band gap.", "The transition across r²SCAN's least direct gap, at the zone-boundary point k = (0, 0, 1), is forbidden or nearly so: its Kane energy 2|p|²/m is under 0.01 eV. The first transition at that point whose mean Kane energy is 1 eV or more lies 1.61 eV higher.", "Direct absorption that is under 1 per μm, but can still matter in a thick piece, begins at the least direct gap of 2.98 eV.", "The polarisations' onsets lie close together: their spread, from where one reaches 1 per μm to where all do, is 0.05 eV.", "Up to 10 eV, the mean ε₂, smoothed by 0.1 eV, has peaks of 6.9 at 6.0 eV, 6.8 at 6.8 eV and 6.6 at 8.9 eV.", "Sunlight (AM1.5G) offers 2.0 mA/cm² above the band gap of 2.98 eV, of which a film 500 nm thick on a mirror, with no reflection at its front, absorbs 0.2. With only the radiative loss of a perfect absorber with that gap, a film's efficiency would be 0.5%."]}, "run_times": {"this_property": ["HSE06 single point with band energies (8 atoms, 4×4×4 k-mesh, bands at 1 k-point): 7 s on 16 vCPUs (AMD EPYC).", "r²SCAN single point with independent-particle optics (8 atoms, 108 k-points, 64 bands, k·p interpolation between the k-points): 23 s on 4 vCPUs (AMD EPYC).", "r²SCAN single point with independent-particle optics (8 atoms, 108 k-points, 1 k-point for the optics, 14 empty bands): 12 s on 4 vCPUs (Intel Xeon).", "Together these used 4.2 vCPU-minutes."]}}